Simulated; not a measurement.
{"material": "amorphous Hf₀.₉Si₀.₁O₂ on Ga₂AsP", "family": "amorphous insulators on silicon, germanium and other cubic channels", "design": {"channel": "Ga2AsP", "host": "Hf", "guest": "Si", "share": 0.1, "nitrogen": 0}, "what": "one periodic stack of amorphous Hf₀.₉Si₀.₁O₂ and Ga₂AsP(001), with two interfaces", "formula": "Ga48Hf36As20O92P20Si4", "method": "A stack is periodic, with two abrupt interfaces on Ga₂AsP(001), and has no native oxide, interlayer, hydrogen or fixed charge. Both of the channel's faces end in Ga. The insulator has just enough extra anions to take the electrons of the faces' cut bonds. The channel is an unstrained, ordered cell of eight atoms, and not a random alloy. The insulator was melted and quenched between the faces by the learned potential PET-MAD, with every mass set to 25 u, under restraints that keep the channel whole, its back bonds free of anions, the anions apart and the film unpolarised. Then r²SCAN relaxed it for up to about eight steps at one k-point, with the channel's inner planes held, and lined up the two sides by the potentials at their atoms. The insulator's edges are medians over 6 cells of the glass alone, which PET-MAD quenched and r²SCAN relaxed. They are from PBE0 with 1/ε∞ of exact exchange, in one snapshot of PET-MAD's zero-point and 300 K vibrations. The channel's edges are HSE06's at r²SCAN's lattice, with the valence edge raised as spin–orbit coupling raises r²SCAN's. The code is our DFT code, but for the channel's lattice and spin–orbit shift and the glass's ε∞, which are VASP's.", "check_against_measurements": {"summary": "This method failed its check, against internal photoemission from one group on 12 channels and photoemission from seven groups on silicon. Between channels, a change in the insulator's conduction edge over the channel's valence edge was 0.68 eV off (root mean square), where 0.5 was allowed and predicting no change gives 0.70. A change of insulator was 0.69 eV off for electrons, against 0.64, and 0.87 for holes, against 0.92. Without silica, both were about twice as far off as predicting no change. Against internal photoemission, the conduction edges of insulators other than silica lay 0.5 eV too low on silicon, on average, and 0.5 eV too high on germanium. Barriers for holes were 0.7 eV too high on average, and Al₂O₃'s and HfO₂'s on silicon 0.9 to 2.3 eV too high. Nine of the alloy channels weren't compared, SiGe among them. The channel's gap, which the barrier for electrons subtracts, is unchecked, as are the density, the permittivity and the bonds.", "properties": {}}, "caveats": ["The potential feels no long-range field, and it sets where the ions near the interface end up, and so the interface's dipole. Melting eight pairs again in r²SCAN moved their mean barriers by up to 0.7 eV, and the standard errors leave that out.", "A stack has a gap if r²SCAN gives it over 0.3 eV at its one k-point. The others are averaged in, and the mean is unsound if they are the majority.", "By our own rule, a cell is partly crystallised if its cations' strongest Bragg peak is over half a perfect crystal's. Glassy ones have 0.15 to 0.4 of it, and some lie between.", "The hybrid's gaps of these glasses can miss those of real films by about 2 eV either way. Silica's is 9.9 eV against a measured 8.9 (Afanas'ev and Stesmans, 2000)."], "this_stack": {"electron_barrier_ev": 2.131, "hole_barrier_ev": 2.533, "r2scan_gap_at_one_k_point_ev": 2.047}, "mean_of_all_stacks": {"electron_barrier_ev": 1.843, "hole_barrier_ev": 2.821, "percent_with_a_gap": 100.0}, "partly_crystallised": false, "strongest_bragg_peak_of_the_cations": 0.254, "mean_atom_of_the_channel_faces": {"bonds_to_insulator_anions": 2.0, "bonds_to_insulator_cations": 0.0, "bonds_along_the_face": 0.0, "share_with_under_four_bonds": 0.0}, "largest_force_left_ev_angstrom": 0.179, "quench_ps": 13.8, "structure_from_learned_potential": {"lattice_angstrom": [[11.115, 0.0, 0.0], [0.0, 11.115, 0.0], [0.0, 0.0, 30.53]], "sites_fractional": [["Ga", 0.0022, 0.0103, 0.4492], ["Ga", 0.2351, 0.2225, 0.4594], ["Ga", 0.9863, 0.4802, 0.4566], ["Ga", 0.2541, 0.7775, 0.4609], ["Ga", 0.4764, 0.9612, 0.4505], ["Ga", 0.75, 0.2906, 0.4624], ["Ga", 0.5037, 0.5051, 0.4604], ["Ga", 0.716, 0.7344, 0.4582], ["P", 0.1268, 0.3698, 0.4141], ["As", 0.3758, 0.1225, 0.4109], ["P", 0.1233, 0.8771, 0.4097], ["As", 0.3634, 0.624, 0.4154], ["P", 0.6238, 0.3864, 0.4112], ["As", 0.8532, 0.1323, 0.4138], ["P", 0.6193, 0.8615, 0.407], ["As", 0.8732, 0.6285, 0.4149], ["Ga", 0.999, 0.2464, 0.3669], ["Ga", 0.2448, 0.0021, 0.3639], ["Ga", 0.0031, 0.7501, 0.3653], ["Ga", 0.2444, 0.4983, 0.3667], ["Ga", 0.5056, 0.2525, 0.3659], ["Ga", 0.7411, 0.9977, 0.3651], ["Ga", 0.495, 0.738, 0.3645], ["Ga", 0.747, 0.5041, 0.3649], ["P", 0.125, 0.125, 0.3186], ["As", 0.375, 0.375, 0.3186], ["P", 0.125, 0.625, 0.3186], ["As", 0.375, 0.875, 0.3186], ["P", 0.625, 0.125, 0.3186], ["As", 0.875, 0.375, 0.3186], ["P", 0.625, 0.625, 0.3186], ["As", 0.875, 0.875, 0.3186], ["Ga", 0.0044, 0.0, 0.2731], ["Ga", 0.2456, 0.25, 0.2731], ["Ga", 0.0044, 0.5, 0.2731], ["Ga", 0.2456, 0.75, 0.2731], ["Ga", 0.5044, 0.0, 0.2731], ["Ga", 0.7456, 0.25, 0.2731], ["Ga", 0.5044, 0.5, 0.2731], ["Ga", 0.7456, 0.75, 0.2731], ["P", 0.125, 0.375, 0.2275], ["As", 0.375, 0.125, 0.2275], ["P", 0.125, 0.875, 0.2275], ["As", 0.375, 0.625, 0.2275], ["P", 0.625, 0.375, 0.2275], ["As", 0.875, 0.125, 0.2275], ["P", 0.625, 0.875, 0.2275], ["As", 0.875, 0.625, 0.2275], ["Ga", 0.0044, 0.25, 0.182], ["Ga", 0.2456, 0.0, 0.182], ["Ga", 0.0044, 0.75, 0.182], ["Ga", 0.2456, 0.5, 0.182], ["Ga", 0.5044, 0.25, 0.182], ["Ga", 0.7456, 0.0, 0.182], ["Ga", 0.5044, 0.75, 0.182], ["Ga", 0.7456, 0.5, 0.182], ["P", 0.125, 0.125, 0.1365], ["As", 0.375, 0.375, 0.1365], ["P", 0.125, 0.625, 0.1365], ["As", 0.375, 0.875, 0.1365], ["P", 0.625, 0.125, 0.1365], ["As", 0.875, 0.375, 0.1365], ["P", 0.625, 0.625, 0.1365], ["As", 0.875, 0.875, 0.1365], ["Ga", 0.0089, 0.9975, 0.093], ["Ga", 0.2542, 0.2474, 0.0893], ["Ga", 0.999, 0.5031, 0.0892], ["Ga", 0.2446, 0.7559, 0.0923], ["Ga", 0.5142, 0.99, 0.0903], ["Ga", 0.7515, 0.2489, 0.0896], ["Ga", 0.5098, 0.493, 0.0927], ["Ga", 0.7512, 0.7474, 0.0868], ["P", 0.1283, 0.3816, 0.0464], ["As", 0.3998, 0.1186, 0.0442], ["P", 0.1312, 0.8843, 0.0451], ["As", 0.3867, 0.6327, 0.0536], ["P", 0.6249, 0.3708, 0.0443], ["As", 0.8938, 0.1241, 0.0466], ["P", 0.632, 0.8714, 0.0374], ["As", 0.8756, 0.6238, 0.0354], ["Ga", 0.0463, 0.2294, 0.0013], ["Ga", 0.2545, 0.0145, 0.9994], ["Ga", 0.0372, 0.7422, 0.9981], ["Ga", 0.252, 0.521, 0.0098], ["Ga", 0.5515, 0.2164, 0.9948], ["Ga", 0.7667, 0.006, 0.9984], ["Ga", 0.5131, 0.7201, 0.9978], ["Ga", 0.7176, 0.5023, 0.9937], ["O", 0.4527, 0.0983, 0.8551], ["O", 0.4745, 0.2173, 0.9402], ["O", 0.837, 0.5986, 0.8498], ["O", 0.9866, 0.2262, 0.9453], ["O", 0.7244, 0.0335, 0.5567], ["O", 0.716, 0.3914, 0.684], ["O", 0.5489, 0.5125, 0.775], ["Hf", 0.0866, 0.6536, 0.5554], ["Hf", 0.4535, 0.5585, 0.9159], ["O", 0.3354, 0.8049, 0.7779], ["Hf", 0.3327, 0.1616, 0.7963], ["O", 0.3542, 0.4459, 0.9706], ["Hf", 0.8587, 0.8998, 0.5522], ["O", 0.7477, 0.6113, 0.7457], ["O", 0.6007, 0.6302, 0.4884], ["O", 0.324, 0.3782, 0.5918], ["Hf", 0.6322, 0.2127, 0.6736], ["O", 0.66, 0.2716, 0.5116], ["O", 0.4151, 0.3132, 0.8151], ["Si", 0.6741, 0.7117, 0.7152], ["Hf", 0.1949, 0.5615, 0.7541], ["Hf", 0.0737, 0.5885, 0.659], ["Hf", 0.5993, 0.7042, 0.5503], ["Hf", 0.651, 0.4907, 0.6263], ["O", 0.2448, 0.0236, 0.8267], ["O", 0.8798, 0.5664, 0.6616], ["O", 0.4127, 0.3861, 0.8907], ["O", 0.0331, 0.5191, 0.5145], ["O", 0.751, 0.7952, 0.5151], ["O", 0.375, 0.6049, 0.7359], ["O", 0.8109, 0.4176, 0.7823], ["O", 0.0832, 0.7251, 0.7705], ["O", 0.4823, 0.482, 0.6667], ["O", 0.4425, 0.4088, 0.503], ["Hf", 0.8053, 0.266, 0.8173], ["Si", 0.5811, 0.0066, 0.5428], ["Hf", 0.3051, 0.2914, 0.9409], ["Si", 0.743, 0.8435, 0.8135], ["Hf", 0.3814, 0.0951, 0.6918], ["O", 0.2725, 0.2151, 0.5196], ["O", 0.9116, 0.2899, 0.8695], ["O", 0.7805, 0.4053, 0.5839], ["O", 0.8761, 0.3824, 0.4863], ["O", 0.0543, 0.8026, 0.9409], ["O", 0.7291, 0.6532, 0.5899], ["Hf", 0.4598, 0.6718, 0.7936], ["Hf", 0.0775, 0.2147, 0.8784], ["O", 0.2891, 0.9304, 0.9485], ["Hf", 0.9616, 0.8383, 0.7318], ["O", 0.0288, 0.5077, 0.7219], ["O", 0.1763, 0.3657, 0.9016], ["O", 0.3107, 0.5811, 0.8123], ["O", 0.8665, 0.7936, 0.7877], ["Hf", 0.9848, 0.6515, 0.8226], ["Si", 0.62, 0.0805, 0.7687], ["Hf", 0.9245, 0.0699, 0.6422], ["O", 0.9646, 0.9771, 0.5089], ["O", 0.9465, 0.004, 0.703], ["O", 0.2383, 0.1447, 0.9047], ["O", 0.0438, 0.2007, 0.6729], ["O", 0.667, 0.3881, 0.8498], ["O", 0.0994, 0.1309, 0.4744], ["O", 0.0276, 0.0295, 0.5906], ["O", 0.5935, 0.593, 0.9679], ["Hf", 0.2355, 0.7447, 0.9261], ["O", 0.9935, 0.7592, 0.673], ["Hf", 0.5428, 0.2567, 0.8649], ["O", 0.6954, 0.1264, 0.7268], ["O", 0.5322, 0.074, 0.66], ["O", 0.6422, 0.7366, 0.812], ["Hf", 0.329, 0.0041, 0.8867], ["O", 0.5277, 0.5972, 0.8587], ["Hf", 0.9401, 0.3971, 0.5545], ["O", 0.2863, 0.8331, 0.8693], ["Hf", 0.1884, 0.8568, 0.8085], ["Hf", 0.443, 0.4299, 0.7299], ["Hf", 0.182, 0.3006, 0.6319], ["O", 0.0858, 0.2859, 0.576], ["O", 0.7954, 0.8733, 0.8615], ["O", 0.6395, 0.1896, 0.8044], ["O", 0.2005, 0.6431, 0.6059], ["O", 0.1839, 0.2603, 0.8257], ["O", 0.3127, 0.9346, 0.6944], ["Hf", 0.4171, 0.2871, 0.5468], ["Hf", 0.0545, 0.125, 0.7375], ["O", 0.3745, 0.869, 0.4811], ["O", 0.1696, 0.6436, 0.9814], ["O", 0.099, 0.5137, 0.8168], ["O", 0.2365, 0.1475, 0.7408], ["O", 0.6651, 0.6533, 0.6664], ["O", 0.4094, 0.7134, 0.6437], ["Hf", 0.0535, 0.1348, 0.5393], ["O", 0.2034, 0.1775, 0.9867], ["O", 0.2889, 0.1724, 0.6443], ["O", 0.4099, 0.7204, 0.9487], ["O", 0.5884, 0.3143, 0.6119], ["O", 0.6995, 0.1521, 0.9766], ["O", 0.5445, 0.7565, 0.7325], ["O", 0.9498, 0.7543, 0.5775], ["O", 0.2136, 0.4577, 0.6615], ["O", 0.2753, 0.4015, 0.7525], ["Hf", 0.8089, 0.2468, 0.9294], ["O", 0.1679, 0.7336, 0.5085], ["O", 0.5147, 0.5632, 0.5835], ["O", 0.7835, 0.1725, 0.6341], ["O", 0.7034, 0.1833, 0.8835], ["O", 0.1991, 0.6758, 0.6984], ["O", 0.0169, 0.0445, 0.8782], ["O", 0.0194, 0.508, 0.599], ["Hf", 0.8279, 0.7375, 0.6399], ["O", 0.8496, 0.9532, 0.9516], ["Hf", 0.3599, 0.5519, 0.6229], ["Hf", 0.8431, 0.4767, 0.7185], ["Hf", 0.2638, 0.4257, 0.8435], ["O", 0.9384, 0.1951, 0.779], ["O", 0.2822, 0.5894, 0.8972], ["Hf", 0.3613, 0.768, 0.7003], ["O", 0.4726, 0.0694, 0.7612], ["O", 0.5785, 0.0186, 0.491], ["O", 0.6849, 0.9599, 0.7889], ["O", 0.0774, 0.9559, 0.7664], ["O", 0.8933, 0.2122, 0.5466], ["O", 0.0585, 0.7838, 0.8557], ["O", 0.8321, 0.9149, 0.6211], ["O", 0.5495, 0.8725, 0.5619], ["Hf", 0.9387, 0.9016, 0.8999], ["Hf", 0.6911, 0.5425, 0.8189], ["O", 0.4804, 0.2629, 0.7098], ["Hf", 0.7076, 0.2244, 0.5701], ["O", 0.5209, 0.1308, 0.5633], ["O", 0.7817, 0.8101, 0.7044], ["O", 0.7638, 0.4018, 0.9501]]}, "structure_after_r2scan": {"lattice_angstrom": [[11.115, 0.0, 0.0], [0.0, 11.115, 0.0], [0.0, 0.0, 30.53]], "sites_fractional": [["Ga", 0.0049, 0.0102, 0.4487], ["Ga", 0.2373, 0.2201, 0.4598], ["Ga", 0.9799, 0.4763, 0.4569], ["Ga", 0.2539, 0.7809, 0.4577], ["Ga", 0.4762, 0.9633, 0.4481], ["Ga", 0.7369, 0.291, 0.4633], ["Ga", 0.5042, 0.5145, 0.4552], ["Ga", 0.718, 0.738, 0.4562], ["P", 0.1249, 0.368, 0.4153], ["As", 0.3741, 0.1228, 0.409], ["P", 0.1222, 0.8787, 0.4078], ["As", 0.3608, 0.6279, 0.4125], ["P", 0.6213, 0.3865, 0.4092], ["As", 0.8524, 0.1334, 0.4153], ["P", 0.6201, 0.863, 0.4052], ["As", 0.8738, 0.628, 0.4145], ["Ga", 0.9984, 0.2461, 0.3674], ["Ga", 0.2455, 0.0025, 0.3628], ["Ga", 0.0028, 0.7488, 0.3646], ["Ga", 0.2416, 0.4964, 0.3664], ["Ga", 0.5044, 0.2508, 0.3649], ["Ga", 0.7427, 0.9994, 0.3651], ["Ga", 0.4957, 0.7394, 0.3634], ["Ga", 0.7479, 0.5039, 0.3644], ["P", 0.125, 0.125, 0.3186], ["As", 0.375, 0.375, 0.3186], ["P", 0.125, 0.625, 0.3186], ["As", 0.375, 0.875, 0.3186], ["P", 0.625, 0.125, 0.3186], ["As", 0.875, 0.375, 0.3186], ["P", 0.625, 0.625, 0.3186], ["As", 0.875, 0.875, 0.3186], ["Ga", 0.0044, 0.0, 0.2731], ["Ga", 0.2456, 0.25, 0.2731], ["Ga", 0.0044, 0.5, 0.2731], ["Ga", 0.2456, 0.75, 0.2731], ["Ga", 0.5044, 0.0, 0.2731], ["Ga", 0.7456, 0.25, 0.2731], ["Ga", 0.5044, 0.5, 0.2731], ["Ga", 0.7456, 0.75, 0.2731], ["P", 0.125, 0.375, 0.2275], ["As", 0.375, 0.125, 0.2275], ["P", 0.125, 0.875, 0.2275], ["As", 0.375, 0.625, 0.2275], ["P", 0.625, 0.375, 0.2275], ["As", 0.875, 0.125, 0.2275], ["P", 0.625, 0.875, 0.2275], ["As", 0.875, 0.625, 0.2275], ["Ga", 0.0044, 0.25, 0.182], ["Ga", 0.2456, 0.0, 0.182], ["Ga", 0.0044, 0.75, 0.182], ["Ga", 0.2456, 0.5, 0.182], ["Ga", 0.5044, 0.25, 0.182], ["Ga", 0.7456, 0.0, 0.182], ["Ga", 0.5044, 0.75, 0.182], ["Ga", 0.7456, 0.5, 0.182], ["P", 0.125, 0.125, 0.1365], ["As", 0.375, 0.375, 0.1365], ["P", 0.125, 0.625, 0.1365], ["As", 0.375, 0.875, 0.1365], ["P", 0.625, 0.125, 0.1365], ["As", 0.875, 0.375, 0.1365], ["P", 0.625, 0.625, 0.1365], ["As", 0.875, 0.875, 0.1365], ["Ga", 0.0077, 0.998, 0.0927], ["Ga", 0.2524, 0.2471, 0.0894], ["Ga", 0.9978, 0.5038, 0.089], ["Ga", 0.2433, 0.7563, 0.0922], ["Ga", 0.512, 0.9917, 0.0898], ["Ga", 0.7493, 0.2493, 0.09], ["Ga", 0.5081, 0.4951, 0.0926], ["Ga", 0.7488, 0.7475, 0.0866], ["P", 0.1254, 0.3792, 0.0462], ["As", 0.3928, 0.1188, 0.0435], ["P", 0.1269, 0.8815, 0.0445], ["As", 0.3835, 0.6328, 0.0529], ["P", 0.622, 0.3708, 0.0446], ["As", 0.8874, 0.1224, 0.0467], ["P", 0.6268, 0.87, 0.0374], ["As", 0.8705, 0.6215, 0.035], ["Ga", 0.0373, 0.2279, 0.0017], ["Ga", 0.2471, 0.0115, 0.9984], ["Ga", 0.029, 0.7408, 0.9972], ["Ga", 0.2466, 0.5212, 0.0099], ["Ga", 0.5447, 0.2185, 0.9956], ["Ga", 0.759, 0.0045, 0.9981], ["Ga", 0.5076, 0.7197, 0.9963], ["Ga", 0.7109, 0.5013, 0.9927], ["O", 0.4636, 0.0688, 0.8655], ["O", 0.4695, 0.2242, 0.9411], ["O", 0.8168, 0.5868, 0.8482], ["O", 0.9738, 0.2234, 0.9461], ["O", 0.7276, 0.0242, 0.553], ["O", 0.6926, 0.374, 0.6824], ["O", 0.5282, 0.5002, 0.7734], ["Hf", 0.0886, 0.6542, 0.5516], ["Hf", 0.4423, 0.5533, 0.9163], ["O", 0.3136, 0.7937, 0.7763], ["Hf", 0.292, 0.1713, 0.7887], ["O", 0.3478, 0.4465, 0.9703], ["Hf", 0.8575, 0.8878, 0.5535], ["O", 0.7276, 0.5923, 0.7416], ["O", 0.6025, 0.6331, 0.4837], ["O", 0.3279, 0.388, 0.5842], ["Hf", 0.5897, 0.1999, 0.6719], ["O", 0.6388, 0.2776, 0.512], ["O", 0.3922, 0.2941, 0.8194], ["Si", 0.6534, 0.6965, 0.7131], ["Hf", 0.1745, 0.5465, 0.7559], ["Hf", 0.0607, 0.5698, 0.6602], ["Hf", 0.6012, 0.695, 0.5472], ["Hf", 0.6481, 0.4799, 0.6249], ["O", 0.2357, 0.0225, 0.8223], ["O", 0.859, 0.5423, 0.6587], ["O", 0.3973, 0.3823, 0.8911], ["O", 0.0222, 0.5171, 0.5163], ["O", 0.7552, 0.786, 0.5139], ["O", 0.3511, 0.5933, 0.735], ["O", 0.7875, 0.4022, 0.7812], ["O", 0.0642, 0.7099, 0.7703], ["O", 0.4742, 0.4749, 0.6651], ["O", 0.4445, 0.4347, 0.501], ["Hf", 0.7802, 0.2537, 0.8205], ["Si", 0.5836, 0.9978, 0.54], ["Hf", 0.2955, 0.2895, 0.9425], ["Si", 0.7208, 0.8357, 0.8126], ["Hf", 0.3252, 0.0991, 0.6834], ["O", 0.3172, 0.2177, 0.5116], ["O", 0.8992, 0.2817, 0.8696], ["O", 0.7771, 0.389, 0.5847], ["O", 0.866, 0.3804, 0.4857], ["O", 0.0408, 0.7965, 0.9392], ["O", 0.7291, 0.6358, 0.5868], ["Hf", 0.4418, 0.6609, 0.7932], ["Hf", 0.0641, 0.2123, 0.8815], ["O", 0.2763, 0.9289, 0.9466], ["Hf", 0.9425, 0.8171, 0.732], ["O", 0.0132, 0.4898, 0.7201], ["O", 0.1624, 0.3639, 0.9044], ["O", 0.2948, 0.5692, 0.8122], ["O", 0.8431, 0.7809, 0.7866], ["Hf", 0.965, 0.6444, 0.8231], ["Si", 0.5847, 0.0701, 0.7698], ["Hf", 0.8859, 0.0547, 0.645], ["O", 0.9594, 0.9644, 0.5066], ["O", 0.9163, 0.9769, 0.7029], ["O", 0.2399, 0.1513, 0.9009], ["O", 0.971, 0.1858, 0.6786], ["O", 0.6439, 0.3774, 0.8499], ["O", 0.1062, 0.1234, 0.4775], ["O", 0.988, 0.0189, 0.5914], ["O", 0.587, 0.5924, 0.9668], ["Hf", 0.2269, 0.7427, 0.9266], ["O", 0.9743, 0.7367, 0.6725], ["Hf", 0.5224, 0.2397, 0.8672], ["O", 0.6472, 0.1101, 0.7236], ["O", 0.4786, 0.0775, 0.6529], ["O", 0.6235, 0.7253, 0.8104], ["Hf", 0.3151, 0.0, 0.8842], ["O", 0.5103, 0.5878, 0.857], ["Hf", 0.9339, 0.3845, 0.553], ["O", 0.2628, 0.8284, 0.8677], ["Hf", 0.1691, 0.8539, 0.8081], ["Hf", 0.4225, 0.4256, 0.7271], ["Hf", 0.1834, 0.3297, 0.6138], ["O", 0.0915, 0.2773, 0.558], ["O", 0.7797, 0.8699, 0.8594], ["O", 0.6163, 0.1789, 0.804], ["O", 0.1898, 0.6276, 0.603], ["O", 0.1564, 0.2609, 0.826], ["O", 0.2795, 0.931, 0.6916], ["Hf", 0.4462, 0.301, 0.5408], ["Hf", 0.0111, 0.1096, 0.7368], ["O", 0.3738, 0.8704, 0.4782], ["O", 0.1622, 0.643, 0.9815], ["O", 0.0818, 0.508, 0.817], ["O", 0.1922, 0.146, 0.7347], ["O", 0.6467, 0.6442, 0.663], ["O", 0.3919, 0.7158, 0.6462], ["Hf", 0.0319, 0.1167, 0.5394], ["O", 0.1915, 0.172, 0.9847], ["O", 0.2262, 0.1737, 0.6375], ["O", 0.4022, 0.7194, 0.9477], ["O", 0.5697, 0.3142, 0.6047], ["O", 0.6904, 0.1506, 0.9767], ["O", 0.524, 0.7407, 0.731], ["O", 0.9501, 0.7408, 0.5771], ["O", 0.2191, 0.4544, 0.6602], ["O", 0.26, 0.3851, 0.7552], ["Hf", 0.7969, 0.2435, 0.9296], ["O", 0.1666, 0.7358, 0.5056], ["O", 0.5102, 0.5663, 0.5827], ["O", 0.7397, 0.1496, 0.6335], ["O", 0.6956, 0.179, 0.8819], ["O", 0.1779, 0.667, 0.6986], ["O", 0.0144, 0.0375, 0.8798], ["O", 0.0291, 0.4531, 0.6057], ["Hf", 0.812, 0.7212, 0.6401], ["O", 0.838, 0.9533, 0.9501], ["Hf", 0.3593, 0.5566, 0.6227], ["Hf", 0.8237, 0.4539, 0.7174], ["Hf", 0.2503, 0.4185, 0.8462], ["O", 0.9008, 0.1736, 0.7805], ["O", 0.2725, 0.5875, 0.8972], ["Hf", 0.3337, 0.7661, 0.7025], ["O", 0.4373, 0.0675, 0.765], ["O", 0.5834, 0.0134, 0.4882], ["O", 0.6553, 0.9487, 0.7877], ["O", 0.0535, 0.9412, 0.7655], ["O", 0.8789, 0.2059, 0.5442], ["O", 0.0348, 0.7826, 0.8533], ["O", 0.8058, 0.8926, 0.6195], ["O", 0.5506, 0.8629, 0.5582], ["Hf", 0.9247, 0.8974, 0.8986], ["Hf", 0.6707, 0.5287, 0.8184], ["O", 0.4345, 0.253, 0.7066], ["Hf", 0.6998, 0.2121, 0.57], ["O", 0.5279, 0.1209, 0.5617], ["O", 0.7624, 0.7934, 0.7034], ["O", 0.7526, 0.4, 0.9486]]}, "definitions": "The barrier for holes is the channel's valence edge less the insulator's, and that for electrons is the insulator's conduction edge less the channel's. By our own rule, the glass's valence edge passes over one filled level for every 20 anions, which in oxides usually puts it 0.2 to 0.7 eV under the highest, and with nitrogen can put it further. Its conduction edge passes over up to as many empty levels that are spread over fewer than ten atoms.", "run_times": ["r²SCAN and HSE06 on the channel's crystal in our DFT code (8 atoms): 49 s on 16 vCPUs (AMD EPYC).", "melt, quench and vibrations of the glass with PET-MAD, 6 runs (99 atoms): 1,576 to 2,757 s each on 4 vCPUs (AMD EPYC).", "r²SCAN relaxation of the glass in our DFT code, 6 runs (99 atoms): 158 to 299 s each on 16 vCPUs (AMD EPYC, Intel Xeon).", "levels of the glass in our DFT code, once with HSE06 and twice with dielectric-dependent PBE0, 6 runs (99 atoms): 419 to 753 s each on 16 vCPUs (AMD EPYC, Intel Xeon).", "melt and quench of the insulator on the channel with PET-MAD, 10 runs (220 atoms): 624 to 1,496 s each on 16 vCPUs (AMD EPYC, Intel Xeon).", "r²SCAN relaxation of the stack in our DFT code, 10 runs (220 atoms): 265 to 751 s each on 16 vCPUs (AMD EPYC, Intel Xeon)."]}